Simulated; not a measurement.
{"formula": "CaYAu2", "space_group": "P4/mmm", "property": "plasma frequency and Fermi velocity", "method": {"name": "r²SCAN", "program": "The DFT code and BoltzTraP2 26.3.1", "known_error": "In our tests on 28 metals, its plasma frequencies missed the measured ones by 13% in the median and were mostly too high, most of all in the magnets Fe and FeSn, at 1.7 and 2.6 times the measured."}, "notes": ["BoltzTraP2 interpolated the bands from 500 irreducible k-points. The sums over the Fermi surface are at 300 K, without spin–orbit coupling. The plasma frequency is Drude's, unscreened. All electrons are taken to have one mean free path λ, which isn't calculated. Correlations that make electrons heavier are left out."], "caution": "The crystal's structure or ground state is in some doubt; see the notes after the results.", "structure": {"cell": {"a": 3.594, "c": 7.253}, "sites": [["Ca", "1a", 0, 0, 0], ["Y", "1b", 0, 0, 0.5], ["Au", "2h", 0.5, 0.5, 0.2706]], "relaxed_in": "r²SCAN", "starting_structure": "a calculated one from the Alexandria database"}, "values": {"plasma_frequency_eV": 5.75, "rms_fermi_velocity_1e5_m_per_s": 6.68, "resistivity_times_mean_free_path_1e-16_ohm_m2": 10.7, "lowest_plasma_frequency_eV": 5.66, "highest_plasma_frequency_eV": 5.79, "resistivity_times_mean_free_path_along_best_axis_1e-16_ohm_m2": 10.3, "resistivity_times_mean_free_path_along_worst_axis_1e-16_ohm_m2": 10.9}, "ground_state": {"method": "r²SCAN", "program": "dft", "energy_above_hull_meV_per_atom": 31, "magnetic_order": "none"}, "notes_on_the_results": {"notes": ["The plasma frequency is 5.79 eV in the ab plane and 5.66 along c, with a root mean square of 5.75. On their own k-mesh, these sums have 0.66 states per eV and atom at the Fermi level.", "The resistivity times λ is 10.9 × 10⁻¹⁶ Ω m² in the ab plane and 10.3 along c, with a harmonic mean of 10.7.", "The remaining notes are on the crystal's structure and ground state.", "Learned potentials relaxed some other structures of this formula and put them higher, and DFT didn't calculate them, so one may still be lower.", "Spin–orbit coupling takes the ground state's density of states at the Fermi level from 0.65 to 0.51 per eV per atom."]}, "run_times": {"this_property": ["r²SCAN single point with band energies, 5 runs (4 atoms, 486 k-points): from 11 s (bands at 90 k-points) to 20 s (bands at 320 k-points) on 4 vCPUs (AMD EPYC), summing to 78 s.", "BoltzTraP2, band interpolation and Boltzmann transport, 3 runs (4 atoms, 5 bands): from 11 s (500 irreducible k-points) to 14 s (90 irreducible k-points) on 4 vCPUs (Intel Xeon), summing to 37 s.", "Together these used 7.7 vCPU-minutes."]}}